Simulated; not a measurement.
{"formula": "YMn3Ge2", "space_group": "C2/m", "property": "electric field gradients and quadrupole couplings", "method": {"name": "r²SCAN", "program": "dft", "known_error": "In our tests on 74 crystals, none a known magnet or with a U, 83 quadrupole couplings lay typically 10% from the measured ones, but small ones can be far off, and in four salts with nearly degenerate d orbitals Fe's Mössbauer splittings were mostly 1.6 to 3 times too large."}, "notes": ["The gradients are for atoms at rest. Vzz is the tensor's principal value of largest size. A coupling is the size of eQVzz/h, for the isotope's tabulated quadrupole moment Q (Stone, IAEA, INDC(NDS)-0833, 2021). A site's number counts its element's sites in the structure's order.", "The gradients are those of the magnetic state, whose order, uneven filling of the orbitals or slight distortion can give a site a gradient or an asymmetry that the structure's symmetry forbids. Where it makes a site's atoms differ, the largest is given. An NQR line leaves out the hyperfine field of that order, which would split it.", "The remaining notes are on the crystal's structure and ground state.", "A non-collinear magnetic order, of which none was calculated, may be lower.", "r²SCAN can give a metal moments that are too large, or that the real one lacks, and can choose the wrong order.", "r²SCAN's large moments on Mn made several metals' volumes over 5% too large in our tests."], "caution": "Some of these results are doubtful; see the notes after them.", "values": {"sites": {"Y": {"Vzz_1e21_V_per_m2": -1.73, "asymmetry": 0.87}, "Mn1": {"Vzz_1e21_V_per_m2": 2.63, "asymmetry": 0.33, "Vzz_axis": "along a", "isotope": "55Mn", "quadrupole_coupling_size_MHz": 21.0, "highest_NQR_line_MHz": 6.16}, "Mn2": {"Vzz_1e21_V_per_m2": -1.69, "asymmetry": 0.87, "Vzz_axis": "towards a neighbouring Ge", "isotope": "55Mn", "quadrupole_coupling_size_MHz": 13.5, "highest_NQR_line_MHz": 3.65}, "Mn3": {"Vzz_1e21_V_per_m2": 2.08, "asymmetry": 0.19, "Vzz_axis": "at 79° to its shortest bond (to Ge)", "isotope": "55Mn", "quadrupole_coupling_size_MHz": 16.6, "highest_NQR_line_MHz": 4.94}, "Ge1": {"Vzz_1e21_V_per_m2": 1.86, "asymmetry": 0.33, "isotope": "73Ge", "quadrupole_coupling_size_MHz": 8.83, "highest_NQR_line_MHz": 1.46}, "Ge2": {"Vzz_1e21_V_per_m2": 7.74, "asymmetry": 0.02, "isotope": "73Ge", "quadrupole_coupling_size_MHz": 36.7, "highest_NQR_line_MHz": 6.11}}}, "structure": {"cell": {"a": 15.073, "b": 4.043, "c": 7.644, "beta": 116.05}, "sites": [["Y", "4i", 0.1462, 0, 0.0604], ["Mn", "4i", 0.0496, 0, 0.3887], ["Mn", "4i", 0.3076, 0, 0.5404], ["Mn", "4i", 0.4101, 0, 0.3425], ["Ge", "4i", 0.2016, 0, 0.7273], ["Ge", "4i", 0.4812, 0, 0.8249]], "relaxed_in": "r²SCAN", "starting_structure": "a calculated one from the Alexandria database"}, "ground_state": {"method": "r²SCAN", "program": "dft", "energy_above_hull_meV_per_atom": 25, "magnetic_order": "antiferromagnetic"}, "notes_on_the_results": {"notes": ["By Löwdin's projections, Mn1's d orbitals hold 5.64 electrons, and dxy + dx²−y² − (dxz + dyz)/2 − dz² is +0.03, with z along the axis of Vzz; Mn2's d orbitals hold 5.63 electrons, and dxy + dx²−y² − (dxz + dyz)/2 − dz² is −0.03, with z along the axis of Vzz; Mn3's d orbitals hold 5.64 electrons, and dxy + dx²−y² − (dxz + dyz)/2 − dz² is +0.03, with z along the axis of Vzz. These counts move charge from anions to cations, so they compare only between sites with like neighbours, and to about 0.03 electron. A positive imbalance makes Vzz more positive, but uneven p orbitals, which aren't counted, often outweigh it.", "At Y, Ge1 and Ge2, a coarser mesh of k-points may change the gradient by up to a quarter, or by 0.04 × 10²¹ V/m² where it is small.", "Where the asymmetry is near 1, Vzz's sign and axis say little."]}, "run_times": {"this_property": ["r²SCAN single point with electric field gradients, 2 runs (24 atoms, spin-polarised): 70 s (225 k-points) and 4.0 min (576 k-points) on 16 vCPUs.", "r²SCAN single point (24 atoms, 240 k-points, spin-polarised): 3.1 min on 16 vCPUs (Intel Xeon).", "Together these used 2.2 vCPU-hours."]}}